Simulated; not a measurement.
{"formula": "NaSnO(AsO4)", "space_group": "C2/c", "property": "band gap", "method": {"name": "HSE06, without phonons or spin–orbit coupling, but for the values that name the coupling", "program": "dft", "known_error": "In our tests on crystals other than halides to which it gave 4 to 6 eV, HSE06 missed 14 measured band gaps by 0.4 eV on average, nearly always too narrow, and 28 edges of absorption by as much, either way."}, "notes": ["The change that spin–orbit coupling makes to the gap is from HSE06 made self-consistent with it.", "Coordinates of k are in the reciprocal axes of the conventional cell."], "structure": {"cell": {"a": 6.866, "b": 8.992, "c": 7.237, "beta": 114.1}, "sites": [["Na", "4e", 0, 0.3303, 0.25], ["Sn", "4a", 0, 0, 0], ["As", "4e", 0, 0.6803, 0.25], ["O", "4e", 0, 0.0814, 0.25], ["O", "8f", 0.11, 0.2128, 0.6251], ["O", "8f", 0.1796, 0.4344, 0.9197]], "relaxed_in": "r²SCAN", "starting_structure": "a calculated one from the Alexandria database"}, "values": {"band_gap_eV": 4.17, "gap_type": "direct", "valence_top_at": "Γ", "conduction_bottom_at": "Γ", "least_direct_gap_eV": 4.17, "band_gap_with_spin_orbit_eV": 4.17, "least_direct_gap_with_spin_orbit_eV": 4.17}, "ground_state": {"method": "r²SCAN", "program": "dft", "energy_above_hull_meV_per_atom": 0, "band_gap_eV": 3.02, "band_gap_with_spin_orbit_eV": 3.02, "magnetic_order": "none"}, "notes_on_the_results": {"notes": ["The valence bands are as high at the zone-boundary point k = (0.5, 0.5, 0), to within 0.01 eV."]}, "run_times": {"this_property": ["HSE06 single point with band energies, 2 runs (16 atoms): 17 s (3×3×3 k-mesh, bands at 1 k-point) and 19 s (30 k-points, bands at 6 k-points) on 16 vCPUs (Intel Xeon).", "HSE06+SOC single point with band energies (16 atoms, 3×3×3 k-mesh, bands at 1 k-point): 93 s on 16 vCPUs (AMD EPYC).", "Together these used 34 vCPU-minutes."]}}